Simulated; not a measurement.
{"formula": "Mg2Pt3Sb", "space_group": "R-3m", "property": "optical response and colour of a metal", "method": {"name": "r²SCAN", "program": "dft", "known_error": "In our tests on 21 metals, its reflectance near 633 nm missed the measured one by 4 percentage points in the median, but by 19 to 28 in copper, TiN and AuAl₂, and in an earlier test by 38 in VN."}, "notes": ["The spectrum is that of independent particles, without local fields or spin–orbit coupling. The free electrons' damping isn't calculated, but taken as 0.1 eV. The transitions between bands are smeared by 0.1 eV, and their lifetimes, which would smooth peaks and dips, are left out.", "A reflectance is a flat surface's at normal incidence, and the colour is that of its mirror reflection in daylight. They and ε are means over polarisations. The film is free-standing and has that mean ε, and the sunlight is AM1.5G. The sphere is far smaller than the wavelength, and a value for a range is a mean over photon energy.", "The lowest plasmon is taken as the first energy at which ε₁ rises through zero with an ε₂ under 2, or under 5 if that zero is sharp. The strongest peak of energy loss can lie far higher. Over 8 eV ε₁ often grazes zero, so the plasmon can be many eV wide, and another zero could have counted. Its energy hasn't been tested against measurement."], "values": {"unscreened_plasma_energy_of_free_electrons_eV": 5.54, "least_unscreened_plasma_energy_over_polarisations_eV": 3.7, "polarisation_of_plasmon_and_onset": "along c", "lowest_plasmon_eV": 15.6, "interband_onset_eV": null, "reflectance_percent": {"450 nm": 52, "550 nm": 65, "633 nm": 66, "650 nm": 66}, "permittivity_at_633_nm": {"ε1": -7.5, "ε2": 21}, "interband_ε2": {"0.5 eV": 40, "0.75 eV": 40, "1 eV": 31, "1.25 eV": 26, "1.5 eV": 22, "2 eV": 20, "3 eV": 9.5, "5 eV": 6.1}, "plasmonic_quality_−ε1/ε2_at_633_nm": 0.35, "colour_CIELAB": {"L*": 84, "a*": 0, "b*": 11, "C*": 11}, "sunlight_absorbed_by_an_opaque_piece_percent": 37, "daylight_through_a_10_nm_film_percent": 28, "width_of_hyperbolic_range_eV": 0.0, "absorption_of_a_small_sphere_in_water_um2_per_um3": {"400 to 700 nm": 19, "700 to 1350 nm": 4.0}, "mean_interband_ε2_from_800_to_2500_nm": 32}, "structure": {"cell": {"a": 5.516, "c": 12.39}, "sites": [["Mg", "6c", 0, 0, 0.3749], ["Pt", "9d", 0.5, 0, 0.5], ["Sb", "3a", 0, 0, 0]], "relaxed_in": "r²SCAN", "starting_structure": "a guess, made by putting other elements into a structure that a learned potential had relaxed, and scaling its cell"}, "ground_state": {"method": "r²SCAN", "program": "dft", "energy_above_hull_meV_per_atom": 180, "magnetic_order": "none"}, "notes_on_the_results": {"notes": ["The free electrons' plasma energy is 5.54 eV (3.7 across c and 8.0 along c). The plasmon is given for light polarised along c, where the crystal conducts best. That polarisation's ε₁ first rises through zero at 6.14 eV, but with an ε₂ of 4.5 that is too damped to count as a plasmon. With such a loss a zero counts only if its width is under a fifth of its energy, and this one's width is more than that energy. The lowest zero that is sharp, or has little loss, is the plasmon at 15.60 eV.", "Up to 8 eV, the mean ε₂ of the transitions between bands has a local peak of 43 at 0.6 eV. For light polarised along c, the ε₂ of the transitions between bands is already over 1 at 0.3 eV, the lowest energy that is looked at, so no onset is given. A clear window, in which it stays under 1 just above the plasmon, is looked for only where the plasmon lies under 5 eV.", "At 633 nm, by axis, ε is −0.52 + 26i across c and −21 + 12i along c. Depending on the polarisation, it reflects 58% across c and 82% along c, a contrast of 24 points.", "The absorption of a small sphere of it in water has no strong, clear peak between 0.5 and 5 eV, but rises to 75 μm² per μm³ by 5 eV. The sphere's plasmon needs ε₁ near −3.5 and a small ε₂.", "From 3.22 eV to 4.41 eV, ε₁ is negative for one polarisation and positive for another, and that is the widest of several such stretches. But to count as hyperbolic it has to be larger in size than ε₂ in both, and no such range is 0.05 eV wide. Within that stretch it comes nearest at 4.12 eV, where ε is 0.47 + 8.5i across c and −2.9 + 7.2i along c."]}, "run_times": {"this_property": ["r²SCAN single point with independent-particle optics (6 atoms, 676 k-points, 338-point k-mesh for the optics, 93 bands, k·p interpolation between the k-points): 39 s on 4 vCPUs (AMD EPYC)."]}}